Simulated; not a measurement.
{"formula": "HfMnFe", "space_group": "Imma", "property": "orbital make-up of the electronic states", "method": {"name": "r²SCAN, with Löwdin's projections of the states", "program": "our DFT code", "known_error": "In our tests on 61 crystals, our DFT code and VASP agreed within 0.05 eV on a centre and 1 point on a share nine times in ten, but another choice of orbitals often changes a share by 10 to 60% of itself, and typically moves a centre by 0.1 eV, or by 0.3 for an early metal's d and 0.7 for a metal's p."}, "notes": ["Our DFT code projects the states on free atoms' orbitals, made orthogonal by Löwdin's method, and our own script averages over energy, so counts and shares are approximate.", "A shell's centre is the mean energy of the middle 80% of its filled states, over all its element's atoms, and its marks are the means around their 10% and 90% points. Its count includes its share of the bonds, so a formally empty shell has one too.", "Energies are from the Fermi level, and states are counted down to −12 eV, or −17 for Hf 5d. A shell may have gaps between its marks, so its centre is a mean and needn't be a level. Weight in a distant band can pull a mark far out, and the centre too.", "Densities of states are of both spins, and are converged to about 5%, except beside narrow peaks and in dips. Those at the Fermi level are averaged over about 0.1 eV, so beside a steep edge they take in its tail.", "The rest of the states lies in shells that aren't named, such as most elements' outer s, or in no orbital, as between the atoms. Most metals' empty p shells aren't projected on, so their neighbours' counts and shares take in part of that weight.", "These states are calculated without spin–orbit coupling, which would split Hf 5d.", "The remaining notes are on the crystal's structure and ground state.", "r²SCAN puts the magnetic metals Cr, Fe and Co too low in energy beside many of their compounds, so one that has been made can seem unstable, most of all where that element is among its competing phases.", "r²SCAN can give a metal moments that are too large, or that the real one lacks, and can choose the wrong order."], "values": {"filled_shells": {"Hf 5d": {"electrons_per_atom": 3.2, "centre_eV": -1.99, "lower_mark_eV": -4.1, "upper_mark_eV": -0.5}, "Mn 3d": {"electrons_per_atom": 5.8, "centre_eV": -1.8, "lower_mark_eV": -3.6, "upper_mark_eV": -0.5}, "Fe 3d": {"electrons_per_atom": 6.8, "centre_eV": -1.93, "lower_mark_eV": -3.6, "upper_mark_eV": -0.6}}, "states_at_the_fermi_level_per_eV_per_atom": 0.57, "mean_states_per_eV_per_atom_in_ranges_from_the_fermi_level": {"−1.5 to 0 eV": 1.76, "−0.3 to 0 eV": 0.89, "0 to 0.3 eV": 0.46, "0 to 1.5 eV": 0.59}, "shares_at_the_fermi_level_percent": {"Mn 3d": 38, "Fe 3d": 30, "Hf 5d": 16, "the rest": 15}, "states_at_the_fermi_level_per_eV_per_atom_of_its_element": {"Hf 5d": 0.28, "Mn 3d": 0.66, "Fe 3d": 0.51}}, "structure": {"cell": {"a": 5.094, "b": 4.915, "c": 7.004}, "sites": [["Hf", "4e", 0, 0.25, 0.6263], ["Mn", "4c", 0.25, 0.25, 0.25], ["Fe", "4a", 0, 0, 0]], "relaxed_in": "r²SCAN", "starting_structure": "a calculated one from the Alexandria database"}, "ground_state": {"method": "r²SCAN", "program": "our DFT code", "energy_above_hull_meV_per_atom": 59, "magnetic_order": "ferrimagnetic"}, "notes_on_the_results": {"notes": ["Within 1.5 eV of the Fermi level the density of states, per eV and atom and averaged over about 0.1 eV, is highest (2.40) at −1.20 eV. It stays above half of that from −1.53 to −0.33 eV, which reaches beyond those 1.5 eV. Within 1.5 eV of the Fermi level it is lowest (0.41) at +0.25 eV."]}, "run_times": {"this_property": ["Our DFT code, r²SCAN single point with density of states (6 atoms, 9×9×9 k-mesh, 16×16×16 k-mesh for the density of states, spin-polarised): 53 s on 16 vCPUs (AMD EPYC)."]}}